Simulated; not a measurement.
{"formula": "HfSn2F8", "space_group": "C2/m", "property": "lattice thermal conductivity", "of": {"temperature_K": 300}, "method": {"name": "harmonic phonons by finite displacements in r²SCAN+rVV10", "program": "Our DFT code for the forces and phonopy 4.13 for the interpolation, with our own scripts for the force constants and sums", "known_error": "In our tests of r²SCAN, 11 of 136 crystals with a measured structure had an imaginary mode, and in 7 crystals whose lowest mode was at 20i to 73i cm⁻¹, VASP's lay within 9 cm⁻¹ of it."}, "notes": ["Wavevectors q are in the reciprocal axes of the conventional cell.", "The values leave out spin–orbit coupling.", "The remaining notes are on the crystal's structure and ground state.", "The gap of a halide in r²SCAN+rVV10 is typically 25 to 35% too narrow, by our tests."], "caution": "Some of these results are doubtful; see the notes after them.", "structure": {"cell": {"a": 9.391, "b": 7.44, "c": 5.437, "beta": 105.53}, "sites": [["Hf", "2a", 0, 0, 0], ["Sn", "4i", 0.3624, 0, 0.6987], ["F", "4i", 0.1253, 0, 0.7538], ["F", "4i", 0.3922, 0, 0.0929], ["F", "8j", 0.126, 0.1922, 0.2092]], "relaxed_in": "r²SCAN+rVV10", "starting_structure": "a calculated one from the Alexandria database"}, "values": {"conductivity_W_per_m_K": null}, "ground_state": {"method": "r²SCAN+rVV10", "program": "our DFT code", "energy_above_hull_meV_per_atom": 45, "magnetic_order": "none"}, "notes_on_the_results": {"notes": ["No conductivity was calculated, since the Boltzmann equation needs every phonon to be real.", "There are imaginary modes at 1 of the 6 wavevectors that were calculated. The lowest calculated mode is 20i cm⁻¹ at q = (0, 0, 1/2). It has 100% of its kinetic energy on F. F moves furthest. So the crystal would probably distort at 0 K, unless zero-point motion prevents it. Heat can make such a structure stable, which harmonic phonons can't show."]}, "run_times": {"this_property": ["Our DFT code, r²SCAN+rVV10 single point, 23 runs (11 atoms, 64 k-points): 10 to 19 s each on 4 vCPUs (AMD EPYC), summing to 5.9 min.", "Our DFT code, r²SCAN+rVV10 single point, 69 runs (22 atoms, 32 k-points): 6 to 17 s each on 16 vCPUs, summing to 12 min.", "Our DFT code, r²SCAN DFPT permittivity and Born charges with their ground state (11 atoms, 48 k-points, further k-points of its own for the field's response): 12 s on 16 vCPUs (AMD EPYC).", "phonopy, phonon spectrum and thermal properties from given force constants (11 atoms): 3 s on 4 vCPUs (AMD EPYC).", "phonopy, phonon density of states from given force constants (11 atoms): 2 s on 4 vCPUs (AMD EPYC).", "Together these used 3.7 vCPU-hours."]}}